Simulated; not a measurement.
{"formula": "Rb4NaNp3O12", "space_group": "I4/mmm", "property": "magnetic ground state among collinear orders", "method": {"name": "r²SCAN+U (U = 1 eV on Np)", "program": "dft", "known_error": "Our tests don't give its error for the magnetic order of a compound of Np or Pu, and it can choose the wrong order, or give one to a crystal that really has none."}, "notes": ["The moments are spins alone, and a site's is that within a sphere whose radius is about 0.4 of its atom's shortest bond.", "A label such as Np2 counts that element's sites, in the structure's order.", "The values with spin–orbit coupling rest on a further run, with no atom moved and the spins started along c. All the others leave it out. A small change in an actinide's spin doesn't show that the coupling matters little.", "The moments on neptunium are the spins alone, without the orbital moment, which opposes the spin and is usually as large or larger. The real moments on neptunium, and their order, may be quite different, or they may vanish.", "With spin–orbit coupling a gap in r²SCAN+U is usually too narrow, so it needn't be nearer the real one than the gap without.", "With a U, an order of the f orbitals can distort a crystal far more than it really does."], "caution": "Some of these results are doubtful; see the notes after them.", "structure": {"cell": {"a": 8.668, "c": 8.65}, "sites": [["Rb", "8f", 0.25, 0.25, 0.25], ["Na", "2a", 0, 0, 0], ["Np", "2b", 0, 0, 0.5], ["Np", "4c", 0, 0.5, 0], ["O", "4d", 0, 0.5, 0.25], ["O", "4e", 0, 0, 0.2843], ["O", "8i", 0.2849, 0, 0], ["O", "8j", 0.2576, 0.5, 0]], "relaxed_in": "r²SCAN+U (U = 1 eV on Np)", "starting_structure": "a calculated one from the Alexandria database"}, "values": {"magnetic_order": "antiferromagnetic", "kind_of_order_is_decided_in_this_method": true, "net_moment_μB_per_formula_unit": 0.0, "site_moments_μB": {"Np2": [0.91, -0.91], "O3": [0.04, -0.04]}, "with_spin_orbit": {"sizes_of_spin_moments_μB": {"Np": {"from": 0.0, "to": 0.84}}}, "without_it_on_the_same_k_points": {"sizes_of_spin_moments_μB": {"Np": {"from": 0.0, "to": 0.91}}}, "list_of_orders": [{"order": "the ground state's order (spins opposed in all of the Np2–Np2 pairs at 4.32 Å and all at 6.13 Å)", "energy_meV_per_magnetic_atom": -7.9}, {"order": "spins opposed in all of the Np2–Np2 pairs at 4.32 Å and none at 6.13 Å", "energy_meV_per_magnetic_atom": -7.6}, {"order": "spins opposed in all of the Np2–Np2 pairs at 4.32 Å and half at 6.13 Å", "energy_meV_per_magnetic_atom": -7.5}, {"order": "spins opposed in half of the Np2–Np2 pairs at 4.32 Å and half at 6.13 Å", "energy_meV_per_magnetic_atom": -3.6}, {"order": "parallel spins", "energy_meV_per_magnetic_atom": 0}]}, "ground_state": {"method": "r²SCAN+U", "program": "dft", "energy_above_hull_meV_per_atom": 0}, "notes_on_the_results": {"notes": ["By their coarse meshes of k-points, the list's energies can be several meV off.", "The crystal's relaxation began in space group Im-3m with 20 atoms in the primitive cell, and didn't keep that symmetry.", "Spins are opposed in all of the Np2–Np2 pairs at 4.32 Å and in all at 6.13 Å. The spins form alternating (101) layers, 3.1 Å apart. In the usual cubic axes of the undistorted crystal, they are (110) layers. The pairs that O bridges at over 140° are Np–O–Np at 4.32 Å (180°), all opposed.", "This is the lowest state found from eight collinear starts. The list's distances and energies, per magnetic atom, are from rougher runs with fewer k-points, on the structure relaxed from parallel spins. With the full k-points, and relaxed only where that promised a gain, this state lies 7.9 meV per magnetic atom below parallel spins. Relaxing this order promised next to no gain, so its structure is the one to which the parallel start relaxed. The list leaves out further states, from +0.1 up. The atoms that count as magnetic here are 2/3 of the Np.", "The electrons with a U may settle in several states, and this is the lowest that a search found in this cell. The orbitals with a U have less symmetry than the starting structure, and the atoms were free to follow. A run that starts from free atoms' orbitals, with high parallel spins, ends instead in a metal. That lies 14 meV per atom above the lowest state that a search of the orbitals finds, with both on a starting guess that a learned potential had relaxed and DFT hadn't."]}}